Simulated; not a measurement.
{"formula": "La12Ge6C", "space_group": "R-3", "property": "magnetic ground state among collinear orders", "method": {"name": "r²SCAN", "program": "dft", "known_error": "On metals with no moment on V to Ni or in an f shell in our tests, it told rightly whether a magnet has a net moment or is an antiferromagnet in 4 of 7, gave moments to 7 of 18 that have no magnetic order, and made weak magnets' moments several times too large. Its competing phases and elements may have used any of our builds. Put on one zero, their energies agreed within 0.13 meV per atom in nine of ten, but about one magnetic run in fifty ended in another state."}, "values": {"magnetic_order": "none", "kind_of_order_is_decided_in_this_method": true, "net_moment_μB_per_formula_unit": 0.0}, "structure": {"cell": {"a": 12.051, "c": 14.013}, "sites": [["La", "18f", 0.0321, 0.201, 0.3876], ["La", "18f", 0.039, 0.8467, 0.8926], ["Ge", "18f", 0.0065, 0.3965, 0.2511], ["C", "3a", 0, 0, 0]], "relaxed_in": "r²SCAN", "starting_structure": "a calculated one from the Alexandria database"}, "ground_state": {"method": "r²SCAN", "program": "dft", "energy_above_hull_meV_per_atom": 73}, "notes_on_the_results": {"notes": ["No lower state came from starting with parallel or opposed spins."]}}